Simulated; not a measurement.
{"formula": "NbS2I2", "space_group": "C2/m", "property": "band gap", "method": {"name": "HSE06, without phonons or spin–orbit coupling, but for the values that name the coupling", "program": "dft", "known_error": "We have no test on such crystals, and in our tests on other compounds of early transition metals HSE06 was usually wider than the measured gap, mostly an edge of absorption, by 0.4 to 1.0 eV."}, "notes": ["HSE06's band edges were sought on its k-mesh, at points where the ground state's bands lie at or near their edges, and where its own levels pointed to a narrower gap. So a place that symmetry doesn't fix is usually taken from those bands, and is only rough.", "The change that spin–orbit coupling makes to the gap is from HSE06 made self-consistent with it.", "Coordinates of k are in the reciprocal axes of the conventional cell."], "structure": {"cell": {"a": 7.127, "b": 11.694, "c": 7.342, "beta": 108.71}, "sites": [["Nb", "4g", 0, 0.1216, 0], ["S", "4i", 0.1228, 0, 0.2932], ["S", "4i", 0.299, 0, 0.1261], ["I", "8j", 0.2422, 0.1979, 0.7618]], "relaxed_in": "r²SCAN+rVV10", "starting_structure": "a calculated one, made by putting other elements into a structure from the Materials Project or the Crystallography Open Database and relaxing it with the learned potential PET-OMat"}, "values": {"band_gap_eV": 2.16, "gap_type": "indirect", "valence_top_at": "near k = (0.02, 0.46, −0.5)", "conduction_bottom_at": "zone-boundary point k = (0, 1, 0.5)", "least_direct_gap_eV": 2.29, "least_direct_gap_at": "near k = (0, 0.84, 0.5)", "band_gap_with_spin_orbit_eV": 2.13, "least_direct_gap_with_spin_orbit_eV": 2.25}, "ground_state": {"method": "r²SCAN+rVV10", "program": "dft", "energy_above_hull_meV_per_atom": 0, "band_gap_eV": 1.51, "band_gap_with_spin_orbit_eV": 1.49, "magnetic_order": "none"}, "notes_on_the_results": {"notes": ["At their nearest, the two edges' k-points lie 0.29 Å⁻¹ apart."]}, "run_times": {"this_property": ["HSE06 single point with band energies, 2 runs (10 atoms): 17 s (18 k-points, bands at 3 k-points) and 35 s (36 k-points, bands at 5 k-points) on 16 vCPUs (Intel Xeon).", "HSE06+SOC single point with band energies (10 atoms, 18 k-points, bands at 3 k-points): 3.0 min on 16 vCPUs (Intel Xeon).", "Together these used 62 vCPU-minutes."]}}